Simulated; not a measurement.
{"formula": "BaY2CuO5", "space_group": "Pnma", "property": "the electronic and static permittivities, Born charges and optical vibrations at Γ", "method": {"name": "the dielectric response, starting from the crystal as relaxed in revPBE+D3", "program": "our DFT code", "run_in": "revPBE+D3", "as_run": ["Our DFT code calculated the response to a field and the vibrations at Γ by perturbation theory in revPBE+D3, for the relaxed crystal, in its magnetic order and averaged over that order's domains."], "by_quantity": ["birefringence: revPBE+D3, of the electrons alone, at long wavelengths; in size", "refractive index: revPBE+D3, of the electrons alone, at long wavelengths"], "in_general": "Perturbation theory gives the electronic permittivity and, except in most magnets, the Born charges. Where it can't take the ground state's functional, another stands in. Harmonic vibrations give the ions' part. Against measurements, r²SCAN's electronic permittivity was typically 5% off (HSE06's 2%), at worst 31% high or 66% low, and the top frequency 3%. Across 120 crystals, r²SCAN's static permittivity was typically 4% off below 20, and 21% above. Our DFT code gives the electrons' response and force constants. A repeat uses VASP. Our own scripts take slopes where runs give only forces or Berry phases, impose symmetry and sum rules, find the modes, and apply Gonze and Lee's formulas.", "caveats": ["In our tests r²SCAN's ε∞ was 7% above measurement in GaAs, but 29% in Cu₂O, whose band edge has d states."]}, "notes": ["Our DFT code calculated the response to a field and the vibrations at Γ by perturbation theory in revPBE+D3, for the relaxed crystal, in its magnetic order and averaged over that order's domains."], "caution": "Some of these results are doubtful; see the notes after them.", "structure": {"cell": {"a": 12.154, "b": 5.662, "c": 7.151}, "sites": [["Ba", "4c", 0.0946, 0.25, 0.0701], ["Y", "4c", 0.2123, 0.25, 0.615], ["Y", "4c", 0.4259, 0.25, 0.8966], ["Cu", "4c", 0.3389, 0.25, 0.2827], ["O", "4c", 0.4008, 0.25, 0.5819], ["O", "8d", 0.0669, 0.5061, 0.6644], ["O", "8d", 0.2271, 0.0035, 0.3562]], "relaxed_in": "revPBE+D3", "starting_structure": "a measured one from the Crystallography Open Database"}, "values": {"electronic_permittivity": 6.2, "static_permittivity": 20.8, "refractive_index": 2.489, "birefringence": 0.444, "lowest_optical_vibration_at_Γ_in_cm⁻¹": 66, "highest_vibration_at_Γ_without_the_longitudinal_shift_in_cm⁻¹": 589, "highest_vibration_at_Γ_with_the_longitudinal_shift_in_cm⁻¹": 592}, "notes_on_the_results": {"notes": ["Electronic permittivity ε∞, with the ions held: 6.77 along a, 6.98 along b and 4.83 along c, with a mean of 6.20. Well below the gap and above the vibrations, the mean gives a refractive index of 2.489, and the birefringence is 0.444. In revPBE+D3, whose gaps are usually too narrow, the least direct gap is only 0.91 eV, so the index and the figures that follow from it may be too large. In our tests r²SCAN's ε∞ was 7% above measurement in GaAs, but 29% in Cu₂O, whose band edge has d states.", "Born charges in e, as means over directions, with their range over an element's sites: Ba +2.85, Y +3.68 to +4.17, Cu +1.51, O −2.64 to −2.38.", "Static permittivity, with the ions free and the cell held: 20.1 along a, 21.7 along b and 20.5 along c, with a mean of 20.8. Of the 14.6 that the ions add to the mean, 2.00 comes from the vibration at 294 cm⁻¹ (kinetic energy 68% O and 27% Y), 1.28 from that at 95 cm⁻¹ (78% Ba) and 1.27 from that at 209 cm⁻¹ (72% O and 20% Y). The lowest vibration that adds 0.1 or more is at 92 cm⁻¹ (48% Ba and 35% O), and adds 1.18. The polar vibrations' mean frequency, weighted by what each adds and taken over inverse squares, is 158 cm⁻¹.", "Optical vibrations at Γ, without the longitudinal shift, run from 66 to 589 cm⁻¹, and number 105. The lowest one's kinetic energy is 79% Ba and 14% Y, and the highest one's 100% O. With the field that a long polar wave brings, the highest frequency in any direction is 592 cm⁻¹."], "on_the_method": {"caveats": ["In revPBE+D3, whose gaps are usually too narrow, the least direct gap is only 0.91 eV, so the index and the figures that follow from it may be too large."]}}, "run_times": {"this_calculation": ["Our DFT code, revPBE+D3 DFPT Γ-point phonons, permittivity and Born charges with their ground state (72 atoms, 32 k-points, 144-point k-mesh for the field's response in a reduced basis, spin-polarised): 9.5 h on 32 vCPUs (AMD EPYC)."]}}